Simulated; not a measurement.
{"material": "Pm-3m TiRe(110) on P6/mmm NbAu₂(10-11)", "family": "joints between two conductors", "design": {"substrate": "NbAu2", "film": "TiRe", "fit": 1}, "method": "One abrupt interface between two stoichiometric slabs in vacuum, at 0 K, with the film strained to the substrate. Indices are on the axes of each space group's standard setting. Each crystal was relaxed beforehand in r²SCAN+rVV10 in VASP. The learned potential PET-MAD ranked its faces and endings, and with D3 chose the arrangement, and but for magnetic metals and some other magnets set the film's thinning and inner displacements and each slab's far face, which DFT holds as they are. r²SCAN+rVV10 in our DFT code (PAW, 480 eV, dipole correction) relaxed up to 6 Å on each side of the interface, and the same atoms of each slab alone, for up to three pairs of endings. The values are those of the pair with the highest work of separation less the cost of its two cuts, which is the potential's less what the bare slabs gain in DFT.", "check_against_measurements": {"summary": "The works were compared with published values for 30 pairs. The 6 pairs of solid elements, whose values rest on estimated surface energies, were 0.27 J/m² off (root mean square), but the 24 of a metal on a carbide, nitride or boride, mostly measured as liquid drops and then raised by 28% (the median by which the solid metals' calculated surface energies exceed their liquids' measured surface tensions), were 1.3 J/m² too high on average, and their differences hardly beat predicting none (1.15 against 1.26 J/m²). The work functions of 41 faces, nearly all of elements, were 0.31 eV off, and 0.11 eV too low on average. Works between other compounds, and the distance, are unchecked. About a fifth of the library was added after this comparison: most of its magnets, ordered alloys and semimetals, every crystal of over 24 atoms, and those with Pr, Nd or a noble gas.", "properties": {"work of separation": {"bar": "missed, with an error in a change of 1.18 J/m², against a bar of 0.45 and 1.44 for predicting no change", "least_change_taken_as_resolved": "1.45 J/m²"}, "contact potential": {"bar": "missed, with an error in a change of 0.41 eV, against a bar of 0.30 and 0.82 for predicting no change", "least_change_taken_as_resolved": "0.45 eV"}}}, "warnings": ["Nothing tests how far the two crystals would react in time, or whether this interface could be grown. Other faces, endings or oxygen contents can give very different values."], "substrate": {"formula": "NbAu2", "space_group": "P6/mmm", "lattice_lengths_A": [4.65, 4.65, 2.733], "face": "(10-11)", "cells_in_the_ending": 1, "outer_planes_before_relaxing": "Au, Nb at 0.4 Å, Au at 0.8 Å, Au at 2.3 Å", "on_the_relaxed_bare_face": "each element's outermost atom lies at a depth of 0.0 Å for Au and 0.5 Å for Nb", "bare_work_function_eV": 4.77}, "film": {"formula": "TiRe", "space_group": "Pm-3m", "lattice_lengths_A": [3.097, 3.097, 3.097], "face": "(110)", "cells_in_the_ending": 1, "outer_planes_before_relaxing": "TiRe, TiRe at 2.2 Å", "on_the_relaxed_bare_face": "each element's outermost atom lies at a depth of 0.0 Å for Ti and 0.0 Å for Re", "note": "The lattice lengths are the unstrained crystal's, and the bare levels the strained film's.", "bare_work_function_eV": 4.77}, "fit": "5 cells of TiRe(110) on 3 of NbAu₂(10-11), with [1-1-1] along [11-2-3], in 67.9 Å² and 114 atoms; the film is strained by +4.9% and −4.5% in the plane and +0.5% along its normal", "values": {"work_of_separation_J_per_m2": 4.21, "shortest_distance_across_A": 2.48, "contact_potential_eV": -0.0}, "standard_errors": {}, "definitions": {"work_of_separation_J_per_m2": "The energy to part the interface into two relaxed slabs, with the film still strained.", "shortest_distance_across_A": "The shortest distance between an atom of the substrate and one of the film.", "contact_potential_eV": "The film's work function less the substrate's, on the bare faces that join."}, "search": ["the learned potential PET-MAD, with D3's dispersion, relaxed 32 placings, and has a work of separation of 4.80 J/m² for this one", "NbAu₂ ends, before relaxing and in one cell of its face, in Au, Nb at 0.4 Å, Au at 0.8 Å, Au at 2.3 Å", "TiRe ends, before relaxing and in one cell of its face, in TiRe, TiRe at 2.2 Å"], "other_endings": [], "bonding": "shortest distance across 2.48 Å (Re–Nb, the film's atom first); contacts within 1.17 times their covalent radii and 0.7 Å of both atoms' shortest: Re–Nb 7.4 per nm² at 2.48–3.10 Å, Ti–Au 11.8 per nm² at 2.53–3.03 Å, Re–Au 11.8 per nm² at 2.70–3.27 Å, Ti–Nb 4.4 per nm² at 3.07–3.22 Å", "structure": {"cell_A": [[-2.325, 4.867, 0.0], [-11.626, -4.867, 0.0], [0.0, 0.0, 38.4]], "symbols": "Au Nb Au Au Nb Au Au Nb Au Au Nb Au Au Nb Au Au Nb Au Au Nb Au Au Nb Au Au Nb Au Au Nb Au Au Nb Au Au Nb Au Au Nb Au Au Nb Au Au Nb Au Au Nb Au Au Nb Au Au Nb Au Ti Re Ti Re Ti Re Ti Re Ti Re Ti Re Ti Re Ti Re Ti Re Ti Re Ti Re Ti Re Ti Re Ti Re Ti Re Ti Re Ti Re Ti Re Ti Re Ti Re Ti Re Ti Re Ti Re Ti Re Ti Re Ti Re Ti Re Ti Re Ti Re Ti Re", "substrate_atoms": 54, "positions_from_the_learned_potential_A": [[-2.32, -0.18, 6.66], [-6.98, 2.9, 7.22], [-4.65, 1.14, 7.2], [-4.65, 3.18, 8.97], [-6.98, 1.33, 9.27], [-4.65, -0.52, 9.64], [-4.65, 1.63, 11.22], [-2.33, -0.26, 11.57], [-6.98, 2.73, 11.94], [-4.65, 0.08, 13.45], [-4.65, 3.07, 13.83], [-6.97, 1.18, 14.19], [-4.62, -1.59, 15.85], [-4.63, 1.49, 16.03], [-2.31, -0.33, 16.42], [-6.82, 1.47, 18.28], [-9.13, -0.19, 18.42], [-4.6, 2.94, 18.58], [-11.62, -0.18, 6.66], [-2.33, 2.9, 7.22], [-11.63, -3.73, 7.2], [-11.63, -1.69, 8.97], [-2.33, 1.33, 9.27], [-2.33, 4.35, 9.64], [-11.63, -3.24, 11.22], [-11.63, -0.26, 11.57], [-2.33, 2.73, 11.94], [-11.63, -4.79, 13.45], [-11.63, -1.79, 13.82], [-2.32, 1.18, 14.19], [-2.32, 3.32, 15.8], [-11.62, -3.33, 16.08], [-11.64, -0.25, 16.34], [-2.17, 1.71, 18.23], [-4.44, -0.02, 18.38], [-11.55, -1.63, 18.59], [-6.97, -0.18, 6.66], [-9.3, -1.97, 7.22], [-9.3, 1.14, 7.2], [-6.98, -1.69, 8.97], [-9.3, -3.54, 9.27], [-9.3, -0.52, 9.64], [-9.3, 1.63, 11.22], [-6.98, -0.26, 11.57], [-9.3, -2.14, 11.94], [-9.3, 0.08, 13.45], [-6.97, -1.81, 13.83], [-9.3, -3.66, 14.14], [-9.33, -1.55, 15.79], [-9.31, 1.47, 16.01], [-6.98, -0.39, 16.37], [-9.2, -3.15, 18.23], [-13.91, 0.0, 18.38], [-6.7, -1.98, 18.52], [-7.82, 2.33, 31.74], [-6.66, -0.1, 31.61], [-5.96, 1.36, 29.52], [-8.52, 0.87, 29.55], [-7.82, 2.33, 27.35], [-6.66, -0.11, 27.34], [-5.97, 1.35, 25.14], [-8.53, 0.88, 25.15], [-7.83, 2.34, 22.95], [-6.67, -0.08, 22.95], [-5.89, 1.3, 20.8], [-8.54, 0.97, 20.68], [-9.22, -0.59, 31.74], [-8.06, -3.02, 31.61], [-7.36, -1.56, 29.52], [-9.92, -2.05, 29.55], [-9.22, -0.59, 27.35], [-8.05, -3.03, 27.34], [-7.37, -1.56, 25.15], [-9.92, -2.04, 25.16], [-9.25, -0.55, 22.98], [-8.07, -3.01, 22.94], [-7.47, -1.44, 20.88], [-9.91, -1.95, 20.75], [-10.62, -3.51, 31.74], [-11.78, -1.08, 31.61], [-11.08, 0.38, 29.52], [-13.64, -0.1, 29.55], [-10.61, -3.51, 27.35], [-11.77, -1.08, 27.34], [-11.08, 0.39, 25.15], [-13.63, -0.11, 25.16], [-10.6, -3.48, 22.98], [-11.77, -1.08, 22.94], [-11.1, 0.46, 20.73], [-13.62, -0.18, 20.86], [-2.71, 3.3, 31.74], [-1.55, 0.87, 31.61], [-12.47, -2.54, 29.52], [-3.41, 1.84, 29.55], [-2.71, 3.3, 27.35], [-1.54, 0.87, 27.34], [-12.47, -2.54, 25.16], [-3.4, 1.83, 25.16], [-2.71, 3.26, 23.0], [-1.54, 0.85, 22.98], [-12.5, -2.67, 20.79], [-3.4, 1.76, 20.76], [-4.1, 0.38, 31.74], [-5.27, 2.82, 31.61], [-2.24, -0.59, 29.52], [-4.8, -1.08, 29.55], [-4.1, 0.38, 27.35], [-5.26, 2.81, 27.34], [-2.25, -0.6, 25.16], [-4.8, -1.09, 25.15], [-4.1, 0.36, 22.98], [-5.26, 2.81, 22.94], [-2.22, -0.56, 20.82], [-4.8, -1.15, 20.67]], "relaxed_positions_A": [[-2.32, -0.18, 6.66], [-6.98, 2.9, 7.22], [-4.65, 1.14, 7.2], [-4.65, 3.18, 8.97], [-6.98, 1.33, 9.27], [-4.65, -0.52, 9.64], [-4.65, 1.63, 11.22], [-2.33, -0.26, 11.57], [-6.98, 2.73, 11.94], [-4.65, 0.08, 13.45], [-4.65, 3.09, 13.82], [-6.97, 1.19, 14.2], [-4.61, -1.55, 15.84], [-4.61, 1.55, 16.02], [-2.29, -0.32, 16.45], [-6.89, 1.5, 18.27], [-9.18, -0.18, 18.44], [-4.66, 2.94, 18.6], [-11.62, -0.18, 6.66], [-2.33, 2.9, 7.22], [-11.63, -3.73, 7.2], [-11.63, -1.69, 8.97], [-2.33, 1.33, 9.27], [-2.33, 4.35, 9.64], [-11.63, -3.24, 11.22], [-11.63, -0.26, 11.57], [-2.33, 2.73, 11.94], [-11.63, -4.79, 13.45], [-11.63, -1.76, 13.8], [-2.32, 1.19, 14.2], [-2.3, 3.37, 15.78], [-11.62, -3.26, 16.06], [-11.62, -0.25, 16.39], [-2.23, 1.79, 18.18], [-4.47, 0.01, 18.4], [-11.63, -1.59, 18.67], [-6.97, -0.18, 6.66], [-9.3, -1.97, 7.22], [-9.3, 1.14, 7.2], [-6.98, -1.69, 8.97], [-9.3, -3.54, 9.27], [-9.3, -0.52, 9.64], [-9.3, 1.63, 11.22], [-6.98, -0.26, 11.57], [-9.3, -2.14, 11.94], [-9.3, 0.08, 13.45], [-6.96, -1.79, 13.82], [-9.3, -3.66, 14.16], [-9.31, -1.52, 15.77], [-9.29, 1.5, 16.0], [-6.95, -0.39, 16.39], [-9.25, -3.11, 18.22], [-13.95, 0.12, 18.39], [-6.77, -1.97, 18.54], [-7.85, 2.31, 31.75], [-6.69, -0.12, 31.63], [-5.99, 1.34, 29.53], [-8.54, 0.85, 29.57], [-7.84, 2.31, 27.36], [-6.68, -0.12, 27.35], [-5.99, 1.33, 25.15], [-8.55, 0.86, 25.17], [-7.85, 2.33, 22.95], [-6.69, -0.1, 22.96], [-5.91, 1.28, 20.8], [-8.55, 1.0, 20.7], [-9.24, -0.61, 31.75], [-8.08, -3.04, 31.63], [-7.38, -1.58, 29.53], [-9.94, -2.07, 29.57], [-9.24, -0.61, 27.36], [-8.08, -3.04, 27.35], [-7.39, -1.57, 25.16], [-9.94, -2.07, 25.17], [-9.28, -0.57, 22.99], [-8.1, -3.03, 22.96], [-7.52, -1.44, 20.9], [-9.96, -2.01, 20.75], [-10.64, -3.53, 31.75], [-11.8, -1.1, 31.63], [-11.1, 0.37, 29.53], [-13.66, -0.12, 29.57], [-10.64, -3.53, 27.36], [-11.8, -1.1, 27.35], [-11.1, 0.37, 25.17], [-13.65, -0.13, 25.17], [-10.62, -3.52, 22.98], [-11.8, -1.11, 22.95], [-11.12, 0.45, 20.75], [-13.64, -0.25, 20.83], [-2.73, 3.29, 31.75], [-1.57, 0.85, 31.63], [-12.5, -2.55, 29.53], [-3.43, 1.82, 29.57], [-2.73, 3.28, 27.36], [-1.57, 0.85, 27.35], [-12.49, -2.57, 25.17], [-3.43, 1.81, 25.17], [-2.73, 3.23, 22.99], [-1.57, 0.82, 22.98], [-12.52, -2.75, 20.84], [-3.43, 1.75, 20.75], [-4.13, 0.36, 31.75], [-5.29, 2.8, 31.63], [-2.27, -0.61, 29.53], [-4.82, -1.1, 29.57], [-4.12, 0.36, 27.36], [-5.29, 2.8, 27.35], [-2.26, -0.62, 25.17], [-4.82, -1.1, 25.17], [-4.13, 0.34, 22.97], [-5.29, 2.78, 22.94], [-2.26, -0.57, 20.82], [-4.84, -1.17, 20.67]], "largest_force_eV_per_A": 0.028}, "run_times": ["structure search with the learned potential PET-MAD and D3 (114 atoms): 129 s on 16 vCPUs (AMD EPYC).", "r²SCAN+rVV10 relaxation of a slab in our DFT code, 3 runs (54 to 114 atoms): 106 to 662 s each on 16 vCPUs (Intel Xeon).", "r²SCAN+rVV10 single point of a slab in our DFT code (114 atoms): 381 s on 60 vCPUs (AMD EPYC).", "r²SCAN+rVV10 single point of a slab in our DFT code, 2 runs (54 to 60 atoms): 141 to 247 s each on 16 vCPUs (Intel Xeon)."]}